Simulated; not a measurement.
{"property": "hyperfine couplings of a paramagnetic defect, as ESR and ENDOR would see them", "host": "cubic BN", "formula": "BN", "defect": "Co on a site of B", "symbol": "Co_B", "charge": 1, "spin_S": "1/2", "method": "Every coupling is calculated by DFT, and not measured, in the plane-wave PAW program VASP 6.6.1 (a patched build), with the tensors as in Szász, Hornos, Marsman and Gali (Phys. Rev. B 88, 075202). Each is under its method's name: the screened hybrid HSE06; DD-PBE0, an unscreened hybrid with a share of 1/ε∞ = 0.224 of exact exchange (with ε∞ from r²SCAN in our DFT code); the meta-GGA r²SCAN; or the GGA PBEsol. With less exact exchange a trapped carrier tends to spread further. The cell has 216 sites, on r²SCAN's lattice from our DFT code, with the Γ point alone, a cutoff of 400 eV and the PAW files B, Co_pv and N. The starting structure and the spin came from an earlier search over sites, shapes and spins, in r²SCAN and HSE06 in our DFT code. HSE06 relaxed it at that spin, aiming at forces under 0.05 eV/Å. Each method was then made self-consistent at that one structure and spin, from HSE06's orbitals. The contact term includes VASP's perturbative term for the core's polarisation at B, Co and N, which VASP finds with a GGA's potential in every method. The calculation is scalar-relativistic, with no spin–orbit coupling, and so has no g shift and no orbital term. It has no vibrations either. Nuclear spins, moments and abundances are from EasySpin's table, after Stone (IAEA INDC(NDS)-0658 and 0650).", "lab_check": "For transition-metal guests' own nuclei, the method missed its check against 28 measured couplings: HSE06's median error in a coupling's size was 39%, with 8 within 30%. DD-PBE0's was 39%, r²SCAN's 51% and PBEsol's 48%. Even the 16 d³ and d⁵ ions of V to Fe, which have little orbital moment, were all too small in size in HSE06, by 30 to 57%. The 5 d⁷ and d⁸ ions of Co, Ni and Cu, whose orbital term is left out, were all too large, by 15 to 216%. For nuclei other than transition-metal guests' own, the method passed its check against 73 measured couplings of 45 centres: HSE06's median error in a coupling's size was 7%, with 65 within 30%. DD-PBE0's was 7%, r²SCAN's 10% and PBEsol's 19%. HSE06's median error in 16 measured quadrupole couplings' sizes was 8%, and 58 of 71 centres had the point group of their source's model. Signs weren't checked, and many of the measured values were read from abstracts or from others' tables. Another 8 measured centres have no finished calculation.", "known_error": "In tests in HSE06 on a few centres, the largest coupling of the atom with the most spin changed by up to 7% in a cell twice as large (5 centres, in SiC, AlN, Si₃N₄ and HfO₂), by up to 3% with a higher cutoff and finer grids (9 centres), and by under 1% when relaxed further (10). In the first two of those tests, weaker couplings changed by up to 11% and 6%. All of those were at the Γ point. For five more centres in smaller cells of InGaZnO₄, In₂O₃ and ZnO, three of them at a mean-value point, the higher cutoff and finer grids changed none by over 4%. In narrower gaps the spin reaches further, and the errors are larger: for Se⁺ in Si, in PBEsol, 512 sites on a mesh changed the nearest Si's coupling by about 20%, and a weaker one by over a factor of two. Each PAW file was tested on a few small radicals or free ions, against all-electron X2C in PySCF in the same functional, with the coupling's operator by our own code. Each isotope below has VASP's error in a for the worst test with s-like spin, and for the worst with pure p or d spin, whose a comes from polarisation alone, where there was such a test. Those errors are percentages of the all-electron HSE06 value, and a positive one lies on the side away from zero. With p or d spin, much of r²SCAN's and PBEsol's difference from HSE06 in a is this error in the core's treatment, so b and the atoms' spins compare the functionals more fairly. The field gradients weren't tested in that way. Quadrupole couplings of B, Zn, Ga, Ge and In may be somewhat off. Searching 47 defects again, with three times the random moves, found a state that was over 0.1 eV lower at 5 of their 154 stable charges (3%), all in oxides.", "definitions": "Couplings are for H = S·A·I, with the state's whole spin S, and include the sign of the isotope's magnetic moment. The isotropic part a is the contact term. The axial part b is half of the dipolar principal value of largest size, so an axial tensor has a + 2b along its axis and a − b across it. At g = 2, 28.0 MHz splits a line by 1 mT. Vzz is the electric field gradient's principal value of largest size, and η is |Vxx − Vyy|/|Vzz|. In the methods other than HSE06, b and Vzz are from the principal values whose axes lie nearest to HSE06's. An atom's spin is the net spin, in electrons, of all the space that is nearer to it than to any other atom, so a vacancy's is shared among its neighbours. The parts by angular momentum are those within its PAW sphere, which misses much of a diffuse orbital and can take in some of a neighbour's. Places are in Å from the defect's middle. They and the axes are in the Cartesian frame of the primitive cell below. A small v is a vacancy.", "notes": ["Spin lies in the d shell of Co. Except in high-spin d⁵ and octahedral d³, the missing orbital term can change its couplings by up to a factor of three, or even their sign."], "structure_in_HSE06": {"in_words": "One Co lies on a 4-fold site of B, with 4 N at 1.74 to 1.75 Å.", "atoms_as_element_x_y_z_spin": ["Co 0.00 0.00 0.00 0.85", "N -0.91 1.05 -1.05 0.10", "N -0.92 -1.05 1.05 0.10", "N 1.06 -0.98 -0.99 -0.05", "N 1.06 0.99 0.98 -0.05"]}, "spin_on_all_atoms_by_element": {"HSE06": {"B": 0.03, "Co": 0.85, "N": 0.12}, "DD-PBE0": {"B": 0.04, "Co": 0.82, "N": 0.14}, "r²SCAN": {"B": 0.03, "Co": 0.72, "N": 0.25}, "PBEsol": {"B": 0.05, "Co": 0.64, "N": 0.31}}, "isotopes": {"⁵⁹Co": {"I": "7/2", "γ/2π_MHz/T": 10.077, "Q_barn": 0.42, "natural_abundance_percent": 100.0, "tests_on_radicals": {"with pure d spin": {"all_electron_a_in_HSE06_MHz": -307, "VASP's_error_percent": {"HSE06": 6, "r²SCAN": 34, "PBEsol": 7}}}}, "¹⁴N": {"I": "1", "γ/2π_MHz/T": 3.078, "Q_barn": 0.02044, "natural_abundance_percent": 99.632, "tests_on_radicals": {"with s-like spin": {"all_electron_a_in_HSE06_MHz": 127, "VASP's_error_percent": {"HSE06": 2, "r²SCAN": 13, "PBEsol": 5}}, "with pure p spin": {"all_electron_a_in_HSE06_MHz": 26.2, "VASP's_error_percent": {"HSE06": 6, "r²SCAN": 67, "PBEsol": 22}}, "VASP's_error_in_b_in_HSE06_percent": 3}}, "¹¹B": {"I": "3/2", "γ/2π_MHz/T": 13.663, "Q_barn": 0.04059, "natural_abundance_percent": 80.1, "tests_on_radicals": {"with s-like spin": {"all_electron_a_in_HSE06_MHz": 375, "VASP's_error_percent": {"HSE06": 1, "r²SCAN": 2, "PBEsol": 4}}, "with pure p spin": {"all_electron_a_in_HSE06_MHz": -22.0, "VASP's_error_percent": {"HSE06": 99, "r²SCAN": -81, "PBEsol": 5}}, "VASP's_error_in_b_in_HSE06_percent": 2}}}, "about_the_shells": "No symmetry was imposed on the runs. The approximate point group has those of the crystal's operations that keep the nearby atoms within 0.07 Å (0.2 Å in a flexible network, if its bonds match), and the main spins and their couplings within 15%, in HSE06 or on a mesh if one was run. Spins and tensors are averaged over it, since the supercell and its k-point often have less symmetry than the defect. Where they split like nuclei by more than that, the group found is too low. A shell is the nuclei of one element that lie about as far from the defect's middle and whose principal values match within about 5% of the largest, by symmetry or by chance. Its values are their mean, and its place, neighbours and axis are those of one of them. Only the defect's own atoms, those with the most spin and the most strongly coupled are given, and none that lies nearly as close to the defect's image in the next cell. The values are for one frozen structure, whose spin can be gathered on fewer atoms than ESR finds. A real centre that hops or tunnels between like distortions shows their average, and one on another of the host's sites may differ. This centre's point group is instead that of a tighter relaxation in our DFT code. Its atoms' places here fit that group too, but its main spins or their tensors depart from it by over 15%, so their means are rougher than usual.", "approximate_point_group": "C2v", "shells": [{"nucleus": "⁵⁹Co", "count": 1, "role": "the defect's own and the one with the most spin in HSE06", "place_Å": "0.00 0.00 0.00", "neighbours": "4 N at 1.74 to 1.75 Å", "spin_on_each_atom": {"HSE06": 0.85, "DD-PBE0": 0.822, "r²SCAN": 0.718, "PBEsol": 0.641}, "spin_in_its_sphere_in_HSE06": {"s": 0.003, "p": 0.071, "d": 0.76}, "isotropic_a_MHz": {"HSE06": -70.5, "DD-PBE0": -72.5, "r²SCAN": -70.0, "PBEsol": -59.4}, "core's_part_of_a_in_HSE06_MHz": -187, "axial_b_MHz": {"HSE06": -140, "DD-PBE0": -140, "r²SCAN": -117, "PBEsol": -135}, "principal_values_in_HSE06_MHz": [-351, 133, 6.51], "axis_of_b_in_HSE06": "0.00 0.71 0.71", "quadrupole_coupling_eQVzz/h_MHz": {"HSE06": -113, "DD-PBE0": -113, "r²SCAN": -107, "PBEsol": -107}, "η_in_HSE06": 0.67}, {"nucleus": "¹⁴N", "count": 2, "place_Å": "-0.92 -1.05 1.05", "from_the_nearest_atom_with_the_most_spin_Å": 1.74, "neighbours": "3 B at 1.52 to 1.56 Å and 1 Co at 1.74 Å", "spin_on_each_atom": {"HSE06": 0.102, "DD-PBE0": 0.105, "r²SCAN": 0.114, "PBEsol": 0.118}, "spin_in_its_sphere_in_HSE06": {"s": 0.004, "p": 0.07}, "isotropic_a_MHz": {"HSE06": 9.72, "DD-PBE0": 9.34, "r²SCAN": 11.1, "PBEsol": 5.8}, "core's_part_of_a_in_HSE06_MHz": -5.87, "axial_b_MHz": {"HSE06": 7.43, "DD-PBE0": 7.53, "r²SCAN": 8.12, "PBEsol": 7.61}, "principal_values_in_HSE06_MHz": [24.6, 2.89, 1.68], "axis_of_b_in_HSE06": "0.31 0.67 -0.67", "quadrupole_coupling_eQVzz/h_MHz": {"HSE06": -0.76, "DD-PBE0": -0.75, "r²SCAN": -0.74, "PBEsol": -0.68}, "η_in_HSE06": 0.65}, {"nucleus": "¹⁴N", "count": 2, "place_Å": "1.06 -0.98 -0.99", "from_the_nearest_atom_with_the_most_spin_Å": 1.75, "neighbours": "3 B at 1.56 to 1.57 Å and 1 Co at 1.75 Å", "spin_on_each_atom": {"HSE06": -0.047, "DD-PBE0": -0.04, "r²SCAN": -0.01, "PBEsol": 0.002}, "spin_in_its_sphere_in_HSE06": {"s": -0.002, "p": -0.041}, "isotropic_a_MHz": {"HSE06": -3.17, "DD-PBE0": -2.92, "r²SCAN": -1.57, "PBEsol": -1.25}, "core's_part_of_a_in_HSE06_MHz": 3.01, "axial_b_MHz": {"HSE06": -3.7, "DD-PBE0": -3.34, "r²SCAN": -1.99, "PBEsol": -1.21}, "principal_values_in_HSE06_MHz": [-10.6, 2.21, -1.15], "axis_of_b_in_HSE06": "-0.52 0.61 0.61", "quadrupole_coupling_eQVzz/h_MHz": {"HSE06": 2.11, "DD-PBE0": 2.08, "r²SCAN": 1.85, "PBEsol": 1.76}, "η_in_HSE06": 0.13}, {"nucleus": "¹¹B", "count": 4, "place_Å": "1.90 -1.83 0.01", "from_the_nearest_atom_with_the_most_spin_Å": 2.64, "neighbours": "4 N at 1.55 to 1.56 Å", "spin_on_each_atom": {"HSE06": 0.006, "DD-PBE0": 0.006, "r²SCAN": 0.007, "PBEsol": 0.007}, "spin_in_its_sphere_in_HSE06": {"s": 0.001, "p": 0.004}, "isotropic_a_MHz": {"HSE06": 6.38, "DD-PBE0": 6.2, "r²SCAN": 6.04, "PBEsol": 4.9}, "core's_part_of_a_in_HSE06_MHz": -0.56, "axial_b_MHz": {"HSE06": 1.34, "DD-PBE0": 1.33, "r²SCAN": 1.29, "PBEsol": 1.24}, "principal_values_in_HSE06_MHz": [9.06, 5.17, 4.92], "axis_of_b_in_HSE06": "0.76 -0.64 0.11", "quadrupole_coupling_eQVzz/h_MHz": {"HSE06": 0.41, "DD-PBE0": 0.41, "r²SCAN": 0.38, "PBEsol": 0.34}, "η_in_HSE06": 0.46}, {"nucleus": "¹⁴N", "count": 2, "place_Å": "-0.83 2.75 -2.75", "from_the_nearest_atom_with_the_most_spin_Å": 3.97, "neighbours": "4 B at 1.54 to 1.57 Å", "spin_on_each_atom": {"HSE06": 0.014, "DD-PBE0": 0.015, "r²SCAN": 0.018, "PBEsol": 0.019}, "spin_in_its_sphere_in_HSE06": {"s": 0.002, "p": 0.011}, "isotropic_a_MHz": {"HSE06": 4.35, "DD-PBE0": 4.39, "r²SCAN": 5.32, "PBEsol": 4.82}, "core's_part_of_a_in_HSE06_MHz": -0.78, "axial_b_MHz": {"HSE06": 0.96, "DD-PBE0": 0.98, "r²SCAN": 1.16, "PBEsol": 1.19}, "principal_values_in_HSE06_MHz": [6.27, 3.43, 3.36], "axis_of_b_in_HSE06": "0.25 -0.69 0.69", "quadrupole_coupling_eQVzz/h_MHz": {"HSE06": -0.3, "DD-PBE0": -0.3, "r²SCAN": -0.29, "PBEsol": -0.27}, "η_in_HSE06": 0.41}, {"nucleus": "¹¹B", "count": 2, "place_Å": "0.06 -1.83 -1.84", "from_the_nearest_atom_with_the_most_spin_Å": 2.6, "neighbours": "4 N at 1.55 to 1.57 Å", "spin_on_each_atom": {"HSE06": 0.001, "DD-PBE0": 0.001, "r²SCAN": 0.001, "PBEsol": 0.0}, "spin_in_its_sphere_in_HSE06": {"p": 0.001}, "isotropic_a_MHz": {"HSE06": 2.19, "DD-PBE0": 1.96, "r²SCAN": 1.86, "PBEsol": 0.27}, "core's_part_of_a_in_HSE06_MHz": -0.05, "axial_b_MHz": {"HSE06": 1.14, "DD-PBE0": 1.11, "r²SCAN": 1.05, "PBEsol": 0.91}, "principal_values_in_HSE06_MHz": [4.47, 1.37, 0.74], "axis_of_b_in_HSE06": "-0.12 0.70 0.70", "quadrupole_coupling_eQVzz/h_MHz": {"HSE06": 0.46, "DD-PBE0": 0.46, "r²SCAN": 0.43, "PBEsol": 0.39}, "η_in_HSE06": 0.5}, {"nucleus": "¹¹B", "count": 4, "place_Å": "-1.76 0.01 -1.85", "from_the_nearest_atom_with_the_most_spin_Å": 2.56, "neighbours": "4 N at 1.54 to 1.57 Å", "spin_on_each_atom": {"HSE06": -0.002, "DD-PBE0": -0.002, "r²SCAN": -0.002, "PBEsol": -0.001}, "spin_in_its_sphere_in_HSE06": {"s": -0.001, "p": -0.004}, "isotropic_a_MHz": {"HSE06": -2.7, "DD-PBE0": -2.74, "r²SCAN": -3.91, "PBEsol": -2.31}, "core's_part_of_a_in_HSE06_MHz": 0.54, "axial_b_MHz": {"HSE06": 1.32, "DD-PBE0": 1.3, "r²SCAN": 1.21, "PBEsol": 1.15}, "principal_values_in_HSE06_MHz": [-4.27, -3.77, -0.06], "axis_of_b_in_HSE06": "0.69 0.07 0.72", "quadrupole_coupling_eQVzz/h_MHz": {"HSE06": -0.39, "DD-PBE0": -0.39, "r²SCAN": -0.38, "PBEsol": -0.34}, "η_in_HSE06": 0.93}, {"nucleus": "¹¹B", "count": 2, "place_Å": "0.07 1.87 -1.87", "from_the_nearest_atom_with_the_most_spin_Å": 2.64, "neighbours": "4 N at 1.52 to 1.57 Å", "spin_on_each_atom": {"HSE06": 0.006, "DD-PBE0": 0.006, "r²SCAN": 0.005, "PBEsol": 0.009}, "spin_in_its_sphere_in_HSE06": {"p": -0.002}, "isotropic_a_MHz": {"HSE06": -1.17, "DD-PBE0": -1.14, "r²SCAN": -3.49, "PBEsol": -0.05}, "core's_part_of_a_in_HSE06_MHz": 0.3, "axial_b_MHz": {"HSE06": 1.46, "DD-PBE0": 1.46, "r²SCAN": 1.32, "PBEsol": 1.48}, "principal_values_in_HSE06_MHz": [-3.21, -2.05, 1.76], "axis_of_b_in_HSE06": "0.36 0.66 -0.66", "quadrupole_coupling_eQVzz/h_MHz": {"HSE06": -0.28, "DD-PBE0": -0.28, "r²SCAN": -0.28, "PBEsol": -0.24}, "η_in_HSE06": 0.07}], "agreement_between_methods": {"about": "Each is against HSE06. The overlap is 1 − Σ|s − s′|/Σ(|s| + |s′|) over all atoms, and is 1 where their spins are the same. The counts and the mean are over the shells above that have a principal value of 5 MHz or more in HSE06, and the mean is of the changes' sizes, in the principal value whose axis lies nearest to that of HSE06's largest. DD-PBE0 has nearly HSE06's share of exact exchange in this host, so their agreement is little test.", "DD-PBE0": {"overlap_of_the_atoms'_spins": 0.98, "shells_with_the_same_sign_of_a": "5 of 5", "same_strongest_shell": true, "mean_change_in_the_largest_principal_value_percent": 3}, "r²SCAN": {"overlap_of_the_atoms'_spins": 0.89, "shells_with_the_same_sign_of_a": "5 of 5", "same_strongest_shell": true, "mean_change_in_the_largest_principal_value_percent": 20}, "PBEsol": {"overlap_of_the_atoms'_spins": 0.82, "shells_with_the_same_sign_of_a": "5 of 5", "same_strongest_shell": true, "mean_change_in_the_largest_principal_value_percent": 24}}, "host_crystal": {"space_group": "F-43m", "primitive_cell_Å": ["1.8049 -1.8049 0.0000", "-1.8049 0.0000 -1.8049", "1.8049 1.8049 0.0000"], "supercell_matrix": [[-3, 0, 3], [-3, 0, -3], [-3, -6, -3]], "nearest_image_Å": 10.8}, "run_times": ["a rough start in PBEsol or PBEsol+U, an HSE06 relaxation, and the couplings in HSE06 and then in the three other methods, in VASP (216 atoms): 1,765 s on 16 vCPUs (Intel Xeon)."]}